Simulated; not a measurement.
{"formula": "ZnSO4·7H2O", "space_group": "P2_12_12_1", "property": "cell", "units": {"volume": "Å³ per atom", "a": "Å", "b": "Å", "c": "Å"}, "notes": ["A calculated cell leaves out zero-point and thermal expansion, unless its method names them.", "The starting structure is a measured one from the Crystallography Open Database, with 108 atoms in the primitive cell.", "A method without structure_from relaxed the crystal itself. Its time sums all of its runs on this crystal, with any search of magnetic orders. A method with structure_from starts from that ground state, whose runs its time leaves out, and so does one with relaxed_again_from, which then relaxes the crystal by its own method. Runs on elements and free atoms, which many crystals share, are mostly left out too. Machines differ, so like runs' times can differ severalfold. K-points are counted before symmetry."], "calculated": {"the local density approximation": [{"method": "LDA", "program": "our DFT code", "values": {"volume": 8.12, "a": 6.503, "b": 11.591, "c": 11.628}, "vCPU_hours": 1.4, "longest_run": "Our DFT code, LDA relaxation (108 atoms, 12 k-points, 10 steps): 58 s on 16 vCPUs (Intel Xeon)"}], "GGAs": [{"method": "AM05", "program": "VASP 6.6.1", "values": {"volume": 9.0, "a": 6.717, "b": 11.914, "c": 12.139}}, {"method": "BLYP", "program": "our DFT code", "values": {"volume": 9.65, "a": 6.887, "b": 12.152, "c": 12.453}, "vCPU_hours": 1.6, "longest_run": "Our DFT code, BLYP single point (108 atoms, 12 k-points, spin-polarised): 83 s on 16 vCPUs (Intel Xeon)"}, {"method": "PBE", "program": "our DFT code", "values": {"volume": 9.26, "a": 6.792, "b": 11.998, "c": 12.267}, "vCPU_hours": 2.9, "longest_run": "Our DFT code, PBE single point with band energies (108 atoms, 12 k-points, bands at 47 k-points): 4.3 min on 16 vCPUs (Intel Xeon)"}, {"method": "PBEsol", "program": "our DFT code", "values": {"volume": 8.69, "a": 6.647, "b": 11.8, "c": 11.958}, "vCPU_hours": 2.0, "longest_run": "Our DFT code, PBEsol single point (108 atoms, 12 k-points, spin-polarised): 84 s on 16 vCPUs (Intel Xeon)"}, {"method": "revPBE", "program": "our DFT code", "values": {"volume": 9.91, "a": 6.93, "b": 12.178, "c": 12.682}, "vCPU_hours": 1.3, "longest_run": "Our DFT code, revPBE single point with band energies (108 atoms, 8 k-points, bands at 47 k-points): 50 s on 16 vCPUs (AMD EPYC)"}, {"method": "RPBE", "program": "our DFT code", "values": {"volume": 10.06, "a": 6.963, "b": 12.212, "c": 12.78}, "vCPU_hours": 1.4, "longest_run": "Our DFT code, RPBE single point (108 atoms, 12 k-points, spin-polarised): 45 s on 16 vCPUs (AMD EPYC)"}], "GGAs with dispersion forces": [{"method": "BEEF-vdW", "program": "VASP 6.6.1", "values": {"volume": 9.5, "a": 6.868, "b": 12.048, "c": 12.398}}, {"method": "optB86b-vdW", "program": "VASP 6.6.1", "values": {"volume": 8.76, "a": 6.686, "b": 11.826, "c": 11.972}}, {"method": "optB88-vdW", "program": "VASP 6.6.1", "values": {"volume": 8.8, "a": 6.696, "b": 11.849, "c": 11.983}}, {"method": "PBE+D3", "program": "our DFT code", "values": {"volume": 8.83, "a": 6.69, "b": 11.852, "c": 12.027}, "vCPU_hours": 0.99, "longest_run": "Our DFT code, PBE+D3 single point with band energies (108 atoms, 12 k-points, bands at 46 k-points): 48 s on 16 vCPUs (Intel Xeon)"}, {"method": "rev-vdW-DF2", "program": "VASP 6.6.1", "values": {"volume": 8.84, "a": 6.703, "b": 11.858, "c": 12.011}}, {"method": "revPBE+D3", "program": "our DFT code", "values": {"volume": 8.91, "a": 6.712, "b": 11.867, "c": 12.082}, "vCPU_hours": 1.2, "longest_run": "Our DFT code, revPBE+D3 relaxation (108 atoms, 12 k-points, 8 steps): 60 s on 16 vCPUs (Intel Xeon)"}, {"method": "rVV10", "program": "VASP 6.6.1", "values": {"volume": 8.86, "a": 6.71, "b": 11.877, "c": 12.001}}, {"method": "vdW-DF-cx", "program": "VASP 6.6.1", "values": {"volume": 8.82, "a": 6.69, "b": 11.839, "c": 12.021}}, {"method": "vdW-DF2", "program": "VASP 6.6.1", "values": {"volume": 9.39, "a": 6.845, "b": 12.085, "c": 12.265}}, {"method": "vdW-DF3-opt2", "program": "VASP 6.6.1", "values": {"volume": 8.73, "a": 6.677, "b": 11.82, "c": 11.946}}], "meta-GGAs": [{"method": "LAK", "program": "VASP 6.6.1", "values": {"volume": 8.77, "a": 6.726, "b": 11.793, "c": 11.944}}, {"method": "MS2", "program": "VASP 6.6.1", "values": {"volume": 8.97, "a": 6.758, "b": 11.85, "c": 12.097}}, {"method": "revTPSS", "program": "VASP 6.6.1", "values": {"volume": 9.25, "a": 6.808, "b": 11.989, "c": 12.235}}, {"method": "r²SCAN", "program": "our DFT code", "values": {"volume": 8.8, "a": 6.712, "b": 11.812, "c": 11.985}, "vCPU_hours": 1.5, "longest_run": "Our DFT code, r²SCAN single point with band energies (108 atoms, 12 k-points, bands at 46 k-points): 65 s on 16 vCPUs (Intel Xeon)"}, {"method": "r²SCAN", "program": "VASP 6.6.1", "values": {"volume": 8.79, "a": 6.714, "b": 11.807, "c": 11.978}}, {"method": "r²SCAN+D3", "program": "our DFT code", "values": {"volume": 8.6, "a": 6.667, "b": 11.739, "c": 11.873}, "vCPU_hours": 1.9, "longest_run": "Our DFT code, r²SCAN+D3 single point with band energies (108 atoms, 12 k-points, bands at 46 k-points): 1.9 min on 16 vCPUs (Intel Xeon)"}, {"method": "r²SCAN+D4", "program": "our DFT code", "values": {"volume": 8.64, "a": 6.674, "b": 11.751, "c": 11.892}, "vCPU_hours": 2.0, "longest_run": "Our DFT code, r²SCAN+D4 relaxation (108 atoms, 54 k-points, 2 steps): 1.8 min on 16 vCPUs (Intel Xeon)"}, {"method": "r²SCAN+rVV10", "program": "our DFT code", "values": {"volume": 8.56, "a": 6.661, "b": 11.72, "c": 11.847}, "vCPU_hours": 1.3, "longest_run": "Our DFT code, r²SCAN+rVV10 single point with band energies (108 atoms, 12 k-points, bands at 45 k-points): 49 s on 16 vCPUs (AMD EPYC)"}, {"method": "SCAN", "program": "VASP 6.6.1", "values": {"volume": 8.67, "a": 6.687, "b": 11.766, "c": 11.908}}], "hybrid functionals": [{"method": "B3LYP", "program": "our DFT code", "values": {"volume": 9.34, "a": 6.829, "b": 12.048, "c": 12.261}, "vCPU_hours": 3.5, "longest_run": "Our DFT code, r²SCAN single point with band energies (108 atoms, 12 k-points, bands at 10 k-points): 1.9 min on 16 vCPUs (Intel Xeon)"}, {"method": "HSE06+D3", "program": "our DFT code", "values": {"volume": 8.7, "a": 6.673, "b": 11.798, "c": 11.937}, "vCPU_hours": 2.8, "longest_run": "Our DFT code, HSE06+D3 relaxation (108 atoms, 4 k-points, 7 steps): 88 s on 32 vCPUs (Intel Xeon)"}, {"method": "HSEsol", "program": "our DFT code", "values": {"volume": 8.65, "a": 6.654, "b": 11.781, "c": 11.912}, "vCPU_hours": 14, "longest_run": "Our DFT code, HSEsol relaxation (108 atoms, 4 k-points, 8 steps): 21 min on 32 vCPUs (AMD EPYC)"}, {"method": "PBE0", "program": "our DFT code", "values": {"volume": 9.06, "a": 6.761, "b": 11.921, "c": 12.136}, "vCPU_hours": 3.5, "longest_run": "Our DFT code, PBE0 relaxation (108 atoms, 4 k-points, 7 steps): 94 s on 32 vCPUs (Intel Xeon)"}, {"method": "r²SCAN0", "program": "our DFT code", "values": {"volume": 8.76, "a": 6.706, "b": 11.799, "c": 11.956}, "vCPU_hours": 3.4, "longest_run": "Our DFT code, r²SCAN0 relaxation (108 atoms, 4 k-points, 6 steps): 2.2 min on 32 vCPUs (AMD EPYC)"}, {"method": "r²SCANh", "program": "our DFT code", "values": {"volume": 8.78, "a": 6.71, "b": 11.805, "c": 11.974}, "vCPU_hours": 2.7, "longest_run": "Our DFT code, r²SCANh relaxation (108 atoms, 4 k-points, 6 steps): 73 s on 32 vCPUs (Intel Xeon)"}]}, "without_a_value": [{"methods": ["OFR2 in VASP"], "why": "Our set-up doesn't run it."}]}